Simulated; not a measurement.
{"formula": "InBi", "space_group": "P4/nmm", "property": "electric field gradients and quadrupole couplings", "method": {"name": "r²SCAN+rVV10", "program": "dft", "known_error": "In our tests on 74 crystals, 83 quadrupole couplings of various elements lay typically 10% from the measured ones, and within 25% four times in five, though small ones can be far off."}, "notes": ["The gradients are for atoms at rest. Vzz is the tensor's principal value of largest size. A coupling is the size of eQVzz/h, for the isotope's tabulated quadrupole moment Q (Stone, IAEA, INDC(NDS)-0833, 2021, and for Bi arXiv:2503.19488). The gradients are calculated with harder PAW data than usual, which can change the gradients at elements other than Bi by about a tenth.", "Spin–orbit coupling is left out, which can move the gradients at and beside In and Bi. In our tests it moved some heavy elements' by next to nothing, and Bi's in Bi₂Se₃ by over half.", "The remaining notes are on the crystal's structure and ground state.", "A real form can lie above another if it is made at high pressure or temperature. DFT can also misrank two forms, as r²SCAN puts rutile above anatase, and hcp Co above bcc."], "caution": "Some of these results are doubtful; see the notes after them.", "structure": {"origin_choice": 2, "cell": {"a": 4.863, "c": 5.157}, "sites": [["In", "2a", 0.75, 0.25, 0], ["Bi", "2c", 0.25, 0.25, 0.3667]], "relaxed_in": "r²SCAN+rVV10", "starting_structure": "a measured one from the Crystallography Open Database"}, "values": {"sites": {"In": {"Vzz_1e21_V_per_m2": -2.36, "asymmetry": 0.0, "isotope": "115In", "quadrupole_coupling_size_MHz": 44.1, "highest_NQR_line_MHz": 7.35}, "Bi": {"Vzz_1e21_V_per_m2": -6.69, "asymmetry": 0.0, "Vzz_axis": "along c", "isotope": "209Bi", "quadrupole_coupling_size_MHz": 68.3, "highest_NQR_line_MHz": 11.4}}}, "ground_state": {"method": "r²SCAN+rVV10", "program": "dft", "energy_above_hull_meV_per_atom": 12, "magnetic_order": "none"}, "notes_on_the_results": {"notes": ["By Löwdin's projections, Bi's p orbital along the axis of Vzz holds 1.08 electrons, and the two across it 1.04 each on average. These counts move charge from anions to cations, so they compare only between sites with like neighbours, and to about 0.03 electron. So small an imbalance says little about the gradient.", "At In, a coarser mesh of k-points may change the gradient by up to a quarter, or by 0.04 × 10²¹ V/m² where it is small.", "The remaining notes are on the crystal's structure and ground state.", "Its cell's c ends 8% longer than in the measured structure from which it began, which is beyond the usual error.", "The crystal lies 12 meV per atom above another structure of this formula, one from the Materials Project in space group F-43m.", "Spin–orbit coupling takes the ground state's density of states at the Fermi level from 0.23 to 0.16 per eV per atom."]}, "run_times": {"this_property": ["r²SCAN+rVV10 single point with electric field gradients, 2 runs (4 atoms, 800 eV cutoff): 19 s (3,168 k-points) and 32 s (8,192 k-points) on 16 vCPUs.", "r²SCAN+rVV10 single point (4 atoms, 1,764 k-points): 24 s on 4 vCPUs (Intel Xeon).", "Together these used 15 vCPU-minutes."]}}